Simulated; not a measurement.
{"formula": "CaPd2Zn3", "space_group": "Cmcm", "property": "relaxed structure and formation energy", "method": {"name": "r²SCAN", "program": "dft", "known_error": "On alloys and other crystals with few anions or none in our tests, it missed measured formation enthalpies by 0.05 eV per atom and volumes by 1.5% on average. Its competing phases and elements may have used any of our builds. Put on one zero, their energies agreed within 0.13 meV per atom in nine of ten, but about one magnetic run in fifty ended in another state."}, "notes": ["A learned potential took the relaxation's first steps, and DFT finished it. No distortion of lower symmetry was looked for, except any that an order of spins or orbitals brings, so the crystal may be unstable against one.", "The hull is built from a list of measured and predicted phases of these elements, in the same method. Most of those were relaxed by a learned potential and then loosely by DFT, which in a few left the potential's cell as it was.", "In our tests the cohesive energies of 22 transition metals missed by 0.4 eV per atom on average, and a compound carries its elements' errors in proportion.", "The states at the Fermi level are averaged over about 0.1 eV.", "A label such as Zn1 counts that element's sites, in the structure's order.", "The formation energy is relative to fcc Ca, fcc Pd (ferromagnetic in r²SCAN, unlike the real metal; the moments lower that metal by about 10 meV per Pd atom) and hcp Zn."], "values": {"formation_energy_eV_per_atom": -0.529, "energy_above_hull_meV_per_atom": 68, "cohesive_energy_eV_per_atom": 2.98, "band_gap_eV": 0.0, "states_at_fermi_level_per_eV_per_atom": 0.36, "unenhanced_sommerfeld_coefficient_mJ_per_K2_per_mol_of_atoms": 0.85, "density_g_per_cm3": 6.89, "volume_Å3_per_atom": 18.03, "magnetic_order": "none", "dimensions_of_bonding": 3, "is_polar": false, "nearest_neighbours_Å": {"Pd–Zn": 2.52, "Zn–Zn": 2.53, "Ca–Zn": 3.15}, "neighbours": {"Ca": "11 Zn at 3.15 to 3.72 Å, 4 Pd at 3.23 Å and 2 Ca at 3.78 Å", "Pd": "6 Zn (2 at 2.52, 2 at 2.56 and 2 at 2.63 Å), 2 Pd at 2.78 Å and 2 Ca at 3.23 Å", "Zn1": "4 Zn (2 at 2.53 and 2 at 2.87 Å), 4 Pd at 2.56 Å and 1 Ca at 3.16 Å", "Zn2": "4 Pd (2 at 2.52 and 2 at 2.63 Å), 3 Zn (1 at 2.53 and 2 at 3.08 Å) and 4 Ca (1 at 3.15, 2 at 3.33 and 1 at 3.62 Å) [1 more Zn at 3.45 Å]"}, "lowest_mixture_of_other_formulas": [{"formula": "CaPd2Zn4", "space_group": "P4_2/mnm", "share_of_atoms": 0.583, "formation_energy_eV_per_atom": -0.514, "structure_is_from": "Alexandria"}, {"formula": "Ca2Pd5Zn5", "space_group": "Pmmm", "share_of_atoms": 0.333, "formation_energy_eV_per_atom": -0.625, "structure_is_from": "Alexandria"}, {"formula": "CaPdZn", "space_group": "Pnma", "share_of_atoms": 0.083, "formation_energy_eV_per_atom": -0.642, "structure_is_from": "the Materials Project"}], "energy_above_that_mixture_meV_per_atom": 33}, "structure": {"cell": {"a": 9.485, "b": 8.199, "c": 5.565}, "sites": [["Ca", "4c", 0, 0.1564, 0.25], ["Pd", "8e", 0.2762, 0, 0], ["Zn", "4c", 0, 0.5422, 0.25], ["Zn", "8g", 0.182, 0.7685, 0.25]], "relaxed_in": "r²SCAN", "before_relaxation": {"source": "a calculated one from the Alexandria database", "space_group": "Cmcm", "cell": {"a": 9.45, "b": 8.372, "c": 5.618}, "sites": [["Ca", "4c", 0, 0.152, 0.25], ["Pd", "8e", 0.2712, 0, 0], ["Zn", "4c", 0, 0.532, 0.25], ["Zn", "8g", 0.1769, 0.7675, 0.25]]}}, "notes_on_the_results": {"notes": ["The crystal lies 68 meV per atom above another structure of this formula, one built by analogy with a form of CaNi₂Zn₃, in space group P6/mmm. That structure has a formation energy of −0.596 eV per atom and 17.5 Å³ per atom, and is listed with 18 atoms in its primitive cell. On its own mesh of k-points, that structure's gap is zero in r²SCAN.", "No lower state came from starting with parallel spins."]}, "run_times": {"relaxation_and_ground_state": ["The learned potential PET-MAD, first guess at the structure, which DFT may not use (12 atoms): 17 s on 4 vCPUs (AMD EPYC).", "r²SCAN single point, 4 runs (12 atoms): from 12 s (180 k-points, light settings) to 33 s (180 k-points, spin-polarised, light settings) on 4 vCPUs (Intel Xeon), summing to 98 s.", "r²SCAN single point (12 atoms, 420 k-points): 11 s on 16 vCPUs (Intel Xeon).", "r²SCAN relaxation, 2 runs (12 atoms, 5 steps): 11 s (180 k-points) and 24 s (420 k-points) on 16 vCPUs (Intel Xeon).", "r²SCAN single point with band energies (12 atoms, 200 k-points, bands at 168 k-points): 26 s on 16 vCPUs (Intel Xeon).", "Together these used 27 vCPU-minutes."]}}